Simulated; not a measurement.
{"material": "amorphous Hf₀.₇B₀.₃O₁.₈₅ on 4H-SiC", "family": "amorphous insulators on GaN and silicon carbide", "design": {"channel": "4H-SiC", "host": "Hf", "guest": "B", "share": 0.3, "nitrogen": 0}, "what": "one cell of amorphous Hf₀.₇B₀.₃O₁.₈₅", "formula": "Hf28B12O74", "method": "Quenched from the melt with the learned potential PET-MAD, which also gave the vibrations, and relaxed with its cell in r²SCAN (our DFT code). The gap with vibrations is from one snapshot, so its difference from the gap at rest is noisy. A gap is at Γ. It passes over one filled level for every 20 anions, and up to as many empty ones that are spread over fewer than ten atoms. The optical permittivity is from r²SCAN in VASP.", "check_against_measurements": {"summary": "Barriers for holes were compared with 18 photoemission values from three groups, mostly of simple oxides on GaN. A change of insulator within one group's values was 0.63 eV off, against 1.03 eV for predicting no change, but among the metal oxides alone it was hardly better than predicting no change. Barriers for electrons failed the same check (1.6 eV off, no better than no change), and oxynitrides, the interface's own dipole and the other properties are unchecked.", "properties": {"barrier for holes": {"bar": "missed, with an error in a change of 0.63 eV, where 0.5 was allowed and predicting no change gives 1.03", "least_change_taken_as_resolved": "0.65 eV"}}, "failed": {"barrier for electrons": "an error in a change of 1.63 eV, against a bar of 0.50 and 1.60 for predicting no change"}}, "known_limit": "Against 12 measured cases on GaN and SiC, ten of this method's conduction edges were within about 0.8 eV, as often high as low. MgO's was about 3 eV too low, and that of an oxide of Al and Ti 1.5 eV too high. So a change in the barrier for electrons between insulators was no better than predicting none.", "caveats": ["By our own rule, a cell is partly crystallised if its cations' strongest Bragg peak is over half a perfect crystal's. Glassy ones have 0.15 to 0.4 of it, and some lie between.", "The hybrid's gaps of these glasses can miss those of real films by about 2 eV either way. Silica's is 9.9 eV against a measured 8.9 (Afanas'ev and Stesmans, 2000), and MgO's barriers on GaN are 2.3 eV for holes and 0.1 for electrons, against a measured 1.2 and 2.8 (Supardan and colleagues, 2019)."], "quench_ps": 13.8, "partly_crystallised": false, "density_g_cm3": 6.88, "optical_permittivity_zz": 3.352, "gap_ev": {"r2scan": 4.677, "hse06": 5.816, "dielectric_dependent_pbe0": 7.056, "dielectric_dependent_pbe0_with_vibrations": 7.192}, "cations": {"B": {"anions_around": 3.167, "median_bond_angstrom": 1.388}, "Hf": {"anions_around": 6.464, "median_bond_angstrom": 2.108}}, "largest_force_left_ev_angstrom": 0.093, "structure_from_learned_potential": {"lattice_angstrom": [[11.48, 0.0, 0.0], [0.0, 11.48, 0.0], [0.0, 0.0, 11.48]], "sites_fractional": [["O", 0.0173, 0.9407, 0.1465], ["O", 0.4623, 0.5676, 0.6171], ["O", 0.4069, 0.727, 0.0685], ["Hf", 0.4882, 0.254, 0.379], ["O", 0.4113, 0.4326, 0.8669], ["Hf", 0.6704, 0.6481, 0.3826], ["Hf", 0.3798, 0.2848, 0.9926], ["O", 0.7952, 0.7985, 0.2771], ["Hf", 0.4211, 0.6953, 0.2644], ["O", 0.6637, 0.9611, 0.1807], ["O", 0.7925, 0.1067, 0.0711], ["O", 0.0112, 0.6139, 0.1657], ["O", 0.181, 0.9654, 0.7949], ["O", 0.1983, 0.533, 0.4356], ["O", 0.2868, 0.7276, 0.3753], ["Hf", 0.5791, 0.9503, 0.3488], ["B", 0.5068, 0.3756, 0.17], ["Hf", 0.0847, 0.643, 0.8065], ["O", 0.9358, 0.4359, 0.0911], ["Hf", 0.3882, 0.9274, 0.085], ["O", 0.1961, 0.5536, 0.6643], ["B", 0.4951, 0.7322, 0.9824], ["B", 0.6779, 0.3363, 0.9376], ["Hf", 0.347, 0.5565, 0.0117], ["O", 0.6414, 0.5259, 0.5101], ["O", 0.3029, 0.5813, 0.1908], ["O", 0.3206, 0.7819, 0.6157], ["O", 0.9294, 0.8605, 0.5882], ["Hf", 0.9, 0.8145, 0.4233], ["O", 0.046, 0.7473, 0.3694], ["O", 0.551, 0.3532, 0.6665], ["O", 0.4289, 0.2178, 0.5505], ["B", 0.4163, 0.0963, 0.5422], ["O", 0.479, 0.2602, 0.1598], ["O", 0.9706, 0.2022, 0.814], ["O", 0.7496, 0.5079, 0.2924], ["Hf", 0.7745, 0.1593, 0.4145], ["O", 0.5714, 0.8199, 0.9956], ["B", 0.0107, 0.494, 0.1628], ["O", 0.1304, 0.1091, 0.3036], ["O", 0.1249, 0.3093, 0.6931], ["B", 0.984, 0.7772, 0.6499], ["O", 0.9355, 0.6735, 0.6878], ["O", 0.9037, 0.1661, 0.5209], ["O", 0.1231, 0.0851, 0.626], ["Hf", 0.8784, 0.2548, 0.1095], ["Hf", 0.6175, 0.1358, 0.1138], ["B", 0.6565, 0.3277, 0.6042], ["B", 0.6926, 0.4189, 0.2498], ["O", 0.5666, 0.4064, 0.2718], ["O", 0.4742, 0.4451, 0.0835], ["O", 0.1255, 0.1001, 0.9671], ["Hf", 0.3153, 0.6368, 0.5381], ["O", 0.238, 0.6001, 0.8838], ["Hf", 0.132, 0.145, 0.795], ["Hf", 0.8541, 0.9795, 0.202], ["O", 0.9615, 0.97, 0.3575], ["O", 0.8708, 0.1609, 0.2674], ["O", 0.4772, 0.0686, 0.0425], ["O", 0.4734, 0.5999, 0.4136], ["O", 0.3632, 0.0277, 0.6163], ["O", 0.2522, 0.2048, 0.0995], ["O", 0.5932, 0.673, 0.2215], ["O", 0.6508, 0.2625, 0.5005], ["Hf", 0.6987, 0.7723, 0.1133], ["B", 0.1438, 0.1722, 0.0543], ["O", 0.2691, 0.9801, 0.1859], ["O", 0.4582, 0.868, 0.2431], ["O", 0.8495, 0.8461, 0.0637], ["O", 0.3303, 0.2844, 0.3254], ["O", 0.7427, 0.9931, 0.4118], ["Hf", 0.0166, 0.7751, 0.0635], ["O", 0.7978, 0.3262, 0.9603], ["B", 0.4344, 0.3392, 0.5969], ["O", 0.1598, 0.7724, 0.1722], ["Hf", 0.2412, 0.4178, 0.7997], ["O", 0.4664, 0.0652, 0.4351], ["O", 0.6765, 0.6179, 0.724], ["Hf", 0.9494, 0.3534, 0.7374], ["O", 0.1093, 0.8099, 0.9148], ["O", 0.2545, 0.4073, 0.0079], ["O", 0.7336, 0.3281, 0.1847], ["O", 0.8569, 0.4941, 0.789], ["O", 0.7374, 0.628, 0.0337], ["Hf", 0.1733, 0.2704, 0.264], ["O", 0.0997, 0.7848, 0.6805], ["O", 0.6147, 0.1497, 0.2952], ["Hf", 0.1356, 0.4136, 0.5472], ["O", 0.4655, 0.404, 0.4875], ["Hf", 0.221, 0.9226, 0.6206], ["O", 0.4872, 0.6427, 0.9048], ["O", 0.0647, 0.4601, 0.8324], ["O", 0.3301, 0.3765, 0.6447], ["O", 0.1117, 0.2792, 0.437], ["O", 0.7599, 0.3672, 0.6457], ["Hf", 0.8, 0.5555, 0.6265], ["Hf", 0.5453, 0.5247, 0.7773], ["Hf", 0.1534, 0.6281, 0.2877], ["B", 0.1969, 0.8917, 0.8883], ["O", 0.9707, 0.4475, 0.583], ["B", 0.5159, 0.5209, 0.5081], ["O", 0.5974, 0.2548, 0.9678], ["O", 0.1649, 0.9468, 0.4579], ["O", 0.5958, 0.8027, 0.4274], ["O", 0.0537, 0.229, 0.115], ["O", 0.2779, 0.2409, 0.852], ["O", 0.6544, 0.444, 0.8929], ["Hf", 0.1393, 0.9212, 0.2795], ["Hf", 0.8383, 0.5186, 0.9575], ["O", 0.966, 0.6461, 0.9417], ["O", 0.0896, 0.443, 0.2377], ["Hf", 0.0567, 0.1045, 0.4673], ["O", 0.2987, 0.8911, 0.9438], ["O", 0.817, 0.6654, 0.4812]]}, "structure_after_r2scan": {"lattice_angstrom": [[11.75, -0.261, -0.167], [-0.261, 11.153, 0.061], [-0.167, 0.061, 11.634]], "sites_fractional": [["O", 0.0037, 0.9409, 0.1756], ["O", 0.4772, 0.5815, 0.6104], ["O", 0.4049, 0.7237, 0.0469], ["Hf", 0.4854, 0.2498, 0.3812], ["O", 0.3925, 0.4076, 0.9036], ["Hf", 0.6869, 0.6796, 0.3885], ["Hf", 0.3532, 0.2464, 0.9996], ["O", 0.8111, 0.806, 0.3086], ["Hf", 0.4386, 0.672, 0.2477], ["O", 0.653, 0.9501, 0.1719], ["O", 0.7827, 0.1146, 0.1051], ["O", 0.0069, 0.63, 0.1766], ["O", 0.157, 0.9575, 0.7862], ["O", 0.1955, 0.5489, 0.4224], ["O", 0.3124, 0.7236, 0.3524], ["Hf", 0.5654, 0.9589, 0.3375], ["B", 0.5229, 0.4016, 0.1659], ["Hf", 0.0616, 0.6213, 0.8413], ["O", 0.9187, 0.4481, 0.1016], ["Hf", 0.3539, 0.9161, 0.0971], ["O", 0.239, 0.5208, 0.6332], ["B", 0.4847, 0.7258, 0.9581], ["B", 0.6656, 0.3083, 0.941], ["Hf", 0.3432, 0.5366, 0.0175], ["O", 0.6516, 0.5424, 0.5143], ["O", 0.291, 0.587, 0.1767], ["O", 0.3037, 0.7834, 0.5846], ["O", 0.0132, 0.844, 0.5922], ["Hf", 0.9368, 0.809, 0.4344], ["O", 0.0729, 0.7644, 0.3595], ["O", 0.5811, 0.3414, 0.6556], ["O", 0.4252, 0.2188, 0.5534], ["B", 0.4117, 0.0918, 0.5485], ["O", 0.5063, 0.3, 0.1019], ["O", 0.9525, 0.1962, 0.7805], ["O", 0.7477, 0.5305, 0.3046], ["Hf", 0.7981, 0.1946, 0.4066], ["O", 0.5687, 0.8117, 0.9612], ["B", 0.0025, 0.5066, 0.1652], ["O", 0.1294, 0.1202, 0.2892], ["O", 0.128, 0.3083, 0.6652], ["B", 0.0195, 0.7536, 0.6706], ["O", 0.9335, 0.6799, 0.7134], ["O", 0.9235, 0.2075, 0.5189], ["O", 0.1118, 0.0828, 0.6161], ["Hf", 0.8788, 0.2618, 0.1381], ["Hf", 0.6015, 0.1207, 0.0995], ["B", 0.672, 0.326, 0.5866], ["B", 0.7054, 0.4227, 0.2849], ["O", 0.5845, 0.3899, 0.2737], ["O", 0.4848, 0.5096, 0.1367], ["O", 0.0745, 0.0863, 0.9499], ["Hf", 0.3328, 0.6375, 0.5165], ["O", 0.2236, 0.5673, 0.8952], ["Hf", 0.1075, 0.1382, 0.7813], ["Hf", 0.8411, 0.979, 0.2286], ["O", 0.9546, 0.9808, 0.3932], ["O", 0.9094, 0.1621, 0.2807], ["O", 0.4413, 0.0694, 0.0463], ["O", 0.4891, 0.6011, 0.4057], ["O", 0.3506, 0.0261, 0.6204], ["O", 0.2204, 0.1589, 0.0822], ["O", 0.6124, 0.6968, 0.225], ["O", 0.6564, 0.2629, 0.4847], ["Hf", 0.6819, 0.7762, 0.0888], ["B", 0.1086, 0.1544, 0.0382], ["O", 0.2941, 0.9928, 0.2248], ["O", 0.46, 0.8544, 0.2287], ["O", 0.8389, 0.846, 0.0795], ["O", 0.3445, 0.2799, 0.2997], ["O", 0.7342, 0.0331, 0.371], ["Hf", 0.004, 0.7873, 0.0756], ["O", 0.7632, 0.3309, 0.0129], ["B", 0.462, 0.3352, 0.6044], ["O", 0.1699, 0.7975, 0.1572], ["Hf", 0.2436, 0.4126, 0.778], ["O", 0.4657, 0.0607, 0.4471], ["O", 0.6723, 0.5948, 0.7431], ["Hf", 0.9437, 0.3496, 0.7046], ["O", 0.0839, 0.8121, 0.9239], ["O", 0.277, 0.3733, 0.0854], ["O", 0.7741, 0.325, 0.2736], ["O", 0.8595, 0.474, 0.7962], ["O", 0.7141, 0.6209, 0.0215], ["Hf", 0.1863, 0.2827, 0.2337], ["O", 0.126, 0.7332, 0.7147], ["O", 0.5637, 0.1437, 0.266], ["Hf", 0.1225, 0.4281, 0.5272], ["O", 0.4731, 0.4075, 0.4948], ["Hf", 0.2051, 0.9182, 0.6153], ["O", 0.4697, 0.6269, 0.8886], ["O", 0.068, 0.4458, 0.8075], ["O", 0.3981, 0.3769, 0.6949], ["O", 0.1295, 0.2973, 0.4111], ["O", 0.7772, 0.3713, 0.6197], ["Hf", 0.7933, 0.5657, 0.6399], ["Hf", 0.5292, 0.5004, 0.7767], ["Hf", 0.1669, 0.6404, 0.2741], ["B", 0.1699, 0.8947, 0.8889], ["O", 0.9728, 0.4754, 0.5711], ["B", 0.5287, 0.5307, 0.5095], ["O", 0.6117, 0.2005, 0.939], ["O", 0.176, 0.9695, 0.4518], ["O", 0.6031, 0.8239, 0.4329], ["O", 0.0415, 0.2345, 0.0953], ["O", 0.2427, 0.2391, 0.8549], ["O", 0.6395, 0.4124, 0.8853], ["Hf", 0.1483, 0.9378, 0.2826], ["Hf", 0.8111, 0.5086, 0.958], ["O", 0.9474, 0.6362, 0.963], ["O", 0.0882, 0.4509, 0.2247], ["Hf", 0.0633, 0.124, 0.454], ["O", 0.2676, 0.9072, 0.9489], ["O", 0.8234, 0.6899, 0.5084]]}, "run_times": ["r²SCAN and HSE06 on the channel's crystal in our DFT code (8 atoms): 8 s on 16 vCPUs (Intel Xeon).", "melt, quench and vibrations of the glass with PET-MAD, 6 runs (114 atoms): 2,538 to 2,713 s each on 4 vCPUs (AMD EPYC).", "r²SCAN relaxation of the glass in our DFT code, 6 runs (114 atoms): 170 to 969 s each on 16 vCPUs (AMD EPYC, Intel Xeon).", "levels of the glass in our DFT code, once with HSE06 and twice with dielectric-dependent PBE0, 6 runs (114 atoms): 505 to 909 s each on 16 vCPUs (AMD EPYC, Intel Xeon).", "melt and quench of the insulator on the channel with PET-MAD, 10 runs (277 atoms): 1,124 to 2,209 s each on 16 vCPUs (AMD EPYC, Intel Xeon).", "r²SCAN relaxation of the stack in our DFT code, 10 runs (373 atoms): 252 to 742 s each on 16 vCPUs (Intel Xeon)."]}